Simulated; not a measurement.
{"formula": "CaV4O8", "space_group": "C2/m", "property": "lattice thermal conductivity", "of": {"temperature_K": 300}, "method": {"name": "harmonic phonons by finite displacements in r²SCAN+U", "program": "Our DFT code for the forces and phonopy 4.13 for the interpolation, with our own scripts for the force constants and sums", "known_error": "In our tests of r²SCAN, 11 of 136 crystals with a measured structure had an imaginary mode, and in 7 crystals whose lowest mode was at 20i to 73i cm⁻¹, VASP's lay within 9 cm⁻¹ of it."}, "notes": ["Wavevectors q are in the reciprocal axes of the conventional cell.", "The remaining notes are on the crystal's structure and ground state.", "In our tests on oxides, the gap in r²SCAN with a U missed measured ones by 0.5 eV on average, and was about as often too wide as too narrow.", "r²SCAN+U can choose the wrong magnetic order, or give one to a crystal that really has none."], "caution": "Some of these results are doubtful; see the notes after them.", "structure": {"cell": {"a": 10.045, "b": 5.923, "c": 7.488, "beta": 132.26}, "sites": [["Ca", "2a", 0, 0, 0], ["V", "4h", 0, 0.2411, 0.5], ["V", "4i", 0.2814, 0, 0.5439], ["O", "4i", 0.0074, 0, 0.326], ["O", "4i", 0.512, 0, 0.6908], ["O", "8j", 0.2341, 0.2408, 0.313]], "relaxed_in": "r²SCAN+U (U = 1 eV on V)", "starting_structure": "a calculated one from the Alexandria database"}, "values": {"conductivity_W_per_m_K": null}, "ground_state": {"method": "r²SCAN+U", "program": "our DFT code", "energy_above_hull_meV_per_atom": 90, "magnetic_order": "ferromagnetic", "kind_of_order_is_decided_in_this_method": false}, "notes_on_the_results": {"notes": ["No conductivity was calculated, since the Boltzmann equation needs every phonon to be real.", "There are imaginary modes at 4 of the 6 wavevectors that were calculated. The lowest calculated mode is 136i cm⁻¹ at q = (1, 0, 1/2). It has 77% of its kinetic energy on V and 22% on O. So the crystal would distort at 0 K, unless zero-point motion prevents it. Heat can make such a structure stable, which harmonic phonons can't show.", "The remaining notes are on the crystal's structure and ground state.", "The magnetic order is undecided, since the lowest states are too close to rank with confidence."]}, "run_times": {"this_property": ["Our DFT code, r²SCAN+U single point, 106 runs (spin-polarised): from 18 s (13 atoms, 360 k-points) to 2.7 min (26 atoms, 180 k-points) on 16 vCPUs (AMD EPYC), summing to 3.2 h.", "Our DFT code, PBEsol+U single point, 4 runs (13 atoms, spin-polarised): from 8 s (32 k-points, light settings) to 11 s (63 k-points) on 4 vCPUs (AMD EPYC), summing to 37 s.", "Our DFT code, PBEsol+U single point, 2 runs (13 atoms, spin-polarised): 11 s (240 k-points) and 13 s (256 k-points) on 16 vCPUs (AMD EPYC).", "Our DFT code, PBEsol+U search for the lowest filling of the orbitals, 2 runs (13 atoms, spin-polarised, light settings): 7 s (18 k-points) and 39 s (16 k-points) on 4 vCPUs (AMD EPYC).", "Our DFT code, PBEsol+U relaxation (13 atoms, 108 k-points, spin-polarised, 8 steps): 17 s on 16 vCPUs (AMD EPYC).", "Our DFT code, PBEsol+U single point with band energies, 2 runs (13 atoms, 240 k-points, spin-polarised): 13 s (bands at 14 k-points) and 18 s (bands at 207 k-points) on 16 vCPUs (AMD EPYC).", "Our DFT code, PBEsol+U DFPT permittivity and Born charges with their ground state (13 atoms, 240 k-points, further k-points of its own for the field's response, spin-polarised): 2.1 min on 16 vCPUs (AMD EPYC).", "phonopy, phonon spectrum and thermal properties from given force constants (13 atoms): 6 s on 4 vCPUs (AMD EPYC).", "phonopy, phonon density of states from given force constants (13 atoms): 4 s on 4 vCPUs (AMD EPYC).", "Together these used 53 vCPU-hours."]}}